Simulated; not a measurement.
{"material": "amorphous La₆₁Si₂₂Al₁₁Zr₆ oxide", "nominal_atomic_percent": {"Al": 4.17, "La": 23.11, "O": 62.12, "Si": 8.33, "Zr": 2.27}, "how_its_cells_were_made": "The learned potential PET-MAD-S 1.6 cooled 6 melts of about 100 atoms (starting temperature 3400 to 4400 K) at 75 to 97 K/ps, with its pressure corrected to DFT's, to 45% of their starting temperature, and then to 300 K in a few ps. VASP, in r²SCAN+rVV10 without spin, then relaxed each glass's atoms and volume at 0 K. Springs kept the hot anions from pairing. So fast a quench leaves more disorder than a real glass has, and the composition may really crystallise or unmix.", "cell": "Number 5 of 6. One cell's values scatter about the glass's.", "atoms_in_the_cell": {"Al": 4, "La": 24, "O": 64, "Si": 9, "Zr": 2}, "structure": {"method": "A learned potential's quench, last relaxed in r²SCAN+rVV10 by our DFT code.", "cubic_cell_side_angstrom": 11.539, "positions_angstrom": {"Al": [[9.95, 2.34, 3.65], [6.28, 8.27, 7.77], [10.34, 6.79, 6.85], [2.72, 10.46, 10.05]], "La": [[4.75, 4.02, 0.23], [7.7, 5.58, 9.36], [10.96, 0.41, 0.29], [7.88, 11.15, 2.06], [9.56, 2.12, 7.54], [0.12, 10.54, 8.41], [2.22, 1.56, 2.43], [0.04, 5.88, 3.72], [7.49, 4.9, 5.57], [10.86, 7.87, 0.66], [11.04, 10.26, 3.7], [6.54, 11.18, 5.67], [5.76, 8.52, 11.05], [4.01, 4.46, 4.26], [4.91, 0.48, 0.23], [1.24, 2.32, 5.94], [8.06, 10.83, 9.4], [2.57, 9.38, 2.0], [1.45, 2.64, 9.68], [2.75, 8.3, 6.98], [5.88, 2.53, 8.09], [8.3, 7.76, 3.38], [2.5, 7.0, 10.35], [9.84, 4.26, 1.03]], "O": [[3.19, 9.63, 4.75], [2.07, 9.18, 9.02], [6.51, 6.76, 4.49], [6.56, 7.48, 1.55], [4.42, 6.62, 0.35], [6.65, 6.55, 7.33], [1.38, 0.06, 10.31], [7.17, 8.35, 9.36], [10.14, 10.36, 10.32], [7.09, 0.98, 3.79], [3.06, 2.09, 7.93], [0.72, 4.03, 7.63], [7.9, 3.75, 11.0], [9.67, 10.99, 7.24], [10.04, 0.74, 2.86], [0.73, 2.82, 0.62], [6.85, 10.51, 11.52], [2.95, 2.48, 4.39], [1.49, 8.33, 0.3], [0.54, 6.64, 6.6], [4.18, 7.54, 2.84], [5.35, 4.75, 9.35], [3.7, 11.46, 2.08], [6.6, 1.59, 10.29], [1.81, 4.77, 5.43], [7.61, 9.48, 7.16], [3.53, 2.18, 11.34], [2.61, 5.86, 7.91], [8.62, 1.47, 0.68], [1.42, 0.2, 4.44], [10.34, 2.25, 5.36], [3.78, 9.83, 11.3], [0.81, 10.98, 1.78], [9.69, 6.27, 2.26], [5.23, 9.09, 6.5], [6.44, 9.52, 3.84], [4.03, 6.73, 5.78], [7.46, 0.95, 7.49], [6.02, 2.32, 1.76], [9.09, 9.58, 5.0], [0.37, 8.14, 2.97], [9.43, 9.46, 2.0], [0.21, 1.31, 8.0], [2.48, 11.26, 6.84], [9.9, 5.8, 8.26], [9.18, 1.55, 9.82], [5.17, 4.24, 6.51], [9.58, 6.29, 5.33], [8.4, 3.14, 3.09], [0.3, 6.75, 9.82], [6.15, 3.39, 4.29], [2.68, 4.06, 2.0], [3.93, 11.38, 9.08], [11.04, 3.61, 3.09], [7.82, 3.87, 7.68], [10.96, 4.11, 10.12], [5.33, 5.15, 2.27], [0.51, 5.48, 1.22], [4.64, 7.68, 8.67], [2.34, 4.64, 11.0], [4.87, 0.74, 6.74], [9.55, 6.14, 10.84], [10.07, 8.45, 7.3], [0.85, 9.65, 5.92]], "Si": [[1.54, 4.27, 0.85], [5.16, 6.68, 1.84], [1.41, 5.29, 6.93], [8.04, 2.14, 10.85], [9.15, 9.58, 6.62], [10.69, 5.64, 9.72], [3.59, 0.59, 7.68], [6.86, 2.49, 3.15], [2.05, 10.61, 5.37]], "Zr": [[4.71, 5.76, 7.66], [5.12, 8.19, 4.63]]}}, "density": {"method": "The volume that VASP's r²SCAN+rVV10 gave after the learned potential's quench.", "known_error": "It was 4% from the measured density (root mean square) in 45 oxide glasses and dense films.", "g_per_cm3": 5.3}, "thermal_conductivity": {"method": "Calculated by the harmonic theory of Allen and Feldman, in r²SCAN+rVV10 without spin, by our plane-wave PAW DFT code. That relaxed the cell's atoms again at its volume, to 0.003 eV/Å, and found its force constants by perturbation theory, at 500 eV and Γ. They were interpolated to 4×4×4 wavevectors, with the long-ranged forces of the Born charges. A mode's diffusivity sums its couplings to the others by the heat flux, and we gave that sum's delta function a Gaussian's standard deviation of 0.98 meV, which is four spacings of the lower half of the modes. The modes have Bose–Einstein statistics, and the structure is frozen at every temperature. Anharmonicity, the long free paths of sound waves, any electrons' heat and a film's interfaces are left out.", "known_error": "It usually reads low, and it failed its check on films. For about 55 bulk oxide glasses at room temperature, it gave a median 0.8 of the measured value, and 0.65 to 1.1 for eight in ten. About a quarter of those were measured as diffusivities, which we multiplied by our own heat capacities. For 19 oxide and nitride films the median was 0.8 too, but that range was 0.5 to 1.6, and it predicted the changes between one laboratory's films no better than assuming none. In–Zn and In–Ga–Zn oxides read 0.45 to 0.75, and no oxide of Hf or Zr could be checked. Other temperatures are nearly unchecked, and the cold values can be much lower still, as Si₃N₄'s was at 100 K.", "at_300_k_w_per_m_k": 0.651, "along_x_y_and_z_at_300_k_w_per_m_k": [0.666, 0.634, 0.653], "by_temperature_w_per_m_k": {"100 K": 0.352, "150 K": 0.474, "200 K": 0.557, "250 K": 0.613, "300 K": 0.651, "400 K": 0.698, "500 K": 0.723, "600 K": 0.739}}, "dielectric_response": {"method": "Perturbation theory in r²SCAN+rVV10 by our DFT code, on a shifted 2×2×2 mesh, with the ions' part from the harmonic modes at Γ. One soft mode can dominate that part in a cell.", "known_error": "These weren't themselves checked against measurements. In 356 oxide cells both constants were a median 2% above those of a method in VASP, whose static constant erred by about 25% against measured oxides. That one was 1.6 to 1.8 times too high for five of nine films with much La or Zr, and only 0.4 to 0.6 of the four highest measured constants, those of Nb₂O₅, SrTa₂O₆, LaLuO₃ and a bismuth borate.", "electronic_dielectric_constant": 3.68, "static_dielectric_constant": 17.2, "mean_born_charges_e": {"Al": 2.77, "La": 4.01, "O": -2.27, "Si": 3.18, "Zr": 4.72}}, "run_times": ["r²SCAN+rVV10 relaxation, perturbation theory with a field and Allen–Feldman sums in our DFT code (103 atoms): 617 s on 16 vCPUs (AMD EPYC)."]}